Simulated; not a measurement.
{"formula": "Y4CBi2", "space_group": "I4/mmm", "property": "plasma frequency and Fermi velocity", "method": {"name": "r²SCAN+rVV10", "program": "The DFT code and BoltzTraP2 26.3.1", "known_error": "In our tests on 28 metals, its plasma frequencies missed the measured ones by 13% in the median and were mostly too high, most of all in the magnets Fe and FeSn, at 1.7 and 2.6 times the measured."}, "notes": ["BoltzTraP2 interpolated the bands from 108 irreducible k-points. The sums over the Fermi surface are at 300 K, without spin–orbit coupling. The plasma frequency is Drude's, unscreened. All electrons are taken to have one mean free path λ, which isn't calculated. Correlations that make electrons heavier are left out.", "These are the figures of the magnetic order that is given, and can change much with that order."], "caution": "The crystal's structure or ground state is in some doubt; see the notes after the results.", "structure": {"cell": {"a": 4.815, "c": 15.924}, "sites": [["Y", "4c", 0, 0.5, 0], ["Y", "4e", 0, 0, 0.1554], ["C", "2a", 0, 0, 0], ["Bi", "4e", 0, 0, 0.3561]], "relaxed_in": "r²SCAN+rVV10", "starting_structure": "a calculated one from the Open Quantum Materials Database"}, "values": {"plasma_frequency_eV": 2.93, "rms_fermi_velocity_1e5_m_per_s": 3.38, "resistivity_times_mean_free_path_1e-16_ohm_m2": 21.2, "lowest_plasma_frequency_eV": 2.55, "highest_plasma_frequency_eV": 3.1, "resistivity_times_mean_free_path_along_best_axis_1e-16_ohm_m2": 19.2, "resistivity_times_mean_free_path_along_worst_axis_1e-16_ohm_m2": 26.5, "spin_polarisation_of_current_percent": 19}, "ground_state": {"method": "r²SCAN+rVV10", "program": "dft", "energy_above_hull_meV_per_atom": 6, "magnetic_order": "ferromagnetic", "kind_of_order_is_decided_in_this_method": false}, "notes_on_the_results": {"notes": ["The plasma frequency is 3.10 eV in the ab plane and 2.55 along c, with a root mean square of 2.93.", "The resistivity times λ is 19.2 × 10⁻¹⁶ Ω m² in the ab plane and 26.5 along c, with a harmonic mean of 21.2.", "The mean plasma frequency is 2.26 eV for the majority spin and 1.87 eV for the minority spin, which add in squares. In these sums the two spins have 0.49 and 0.27 states per eV and atom, with root-mean-square velocities of 3.24 and 3.60 × 10⁵ m/s. With one relaxation time, the current's spin polarisation is 19%, in favour of the majority spin.", "The remaining notes are on the crystal's structure and ground state.", "The magnetic order is undecided, since the lowest states are too close to rank with confidence. DFT often gives a metal weak moments that the real one lacks, so this one's may not be real."]}, "run_times": {"this_property": ["r²SCAN+rVV10 single point with band energies, 3 runs (7 atoms, 512 k-points, spin-polarised): from 20 s (bands at 46 k-points) to 29 s (bands at 320 k-points) on 16 vCPUs (AMD EPYC), summing to 69 s.", "BoltzTraP2, band interpolation and Boltzmann transport, 2 runs (7 atoms, 12 bands): 5 s (46 irreducible k-points) and 5 s (108 irreducible k-points) on 4 vCPUs (AMD EPYC).", "Together these used 19 vCPU-minutes."]}}